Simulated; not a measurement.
{"molecule": "Co(allyl)(CO)2", "what": "The cross section and rate for the ionisation of (allyl)dicarbonylcobalt by electrons, with its polarisability, in the gas", "formula": "C5H5CoO2", "ligands": {"allyl": "allyl", "CO": "carbonyl"}, "about": "Each species is calculated as one molecule in vacuum, in its lowest form found. Molecules are chosen to fill series, and some have never been made.", "series": ["The ions of M(allyl)(CO)2, in the gas", "The ions of Co(CO)2X, in the gas", "The ions of Co(allyl)(CO)ₙ, in the gas"], "method": {"structure": "The lowest form found of the neutral, a singlet, from starts that the learned potential OrbMol-v2 proposed. It was relaxed in ωB97X-D3(BJ), in PySCF.", "cross_section": "The binary-encounter-Bethe (BEB) model of Kim and Rudd (Phys. Rev. A 50, 3954), a formula with no fitted constant, on the binding and kinetic energies of Hartree–Fock orbitals from PySCF 2.15.1. Those are in def2-TZVP. The level with the largest share (92%) of the orbital that ωB97X-D3(BJ)'s ion lacks is moved to ωB97M-V's vertical ionisation energy, as is any that lies above that, and the others keep Hartree–Fock's energies, which are often too deep. The rates depend strongly on those levels, so they're rougher than the peak. It's the total over all the ions that a collision gives, but leaves out excitation followed by autoionisation. Orbitals of like energies are listed together. Atoms beyond Ne have that basis uncontracted, and SBKJC core potentials, after Huo and Kim (Chem. Phys. Lett. 319, 576). Ionisation from those cores is left out.", "on_G₀W₀'s_levels": "The same sum, on ωB97X-D3(BJ)'s orbitals in that basis, with their binding energies from PySCF's G₀W₀ (density-fitted, by analytic continuation), and with no level moved. Each estimates a band of the photoelectron spectrum, without spin–orbit coupling, though beyond about 20 eV a real band often breaks up into satellites. Levels that DFT puts deeper than 40 eV only keep DFT's energies, and are marked so. A level's make-up is Löwdin's, in the free atoms' orbitals.", "dipole_and_polarisability": "ωB97M-V without its VV10 term, in PySCF, with all electrons in x2c-TZVPPall and diffuse functions. The polarisability is the electronic part alone, from the dipole in small static fields."}, "checks_against_measurements": ["On 1 measured peak cross section of a transition metal's compound, BEB on Hartree–Fock's levels is off by 0.30 Å² (2.0%), but that is too few to judge. BEB on G₀W₀'s levels is off by 9.7%.", "The rates, and the cross sections away from the peak, aren't checked.", "On 23 measured first photoelectron bands of transition metals' compounds (mostly closed shells), G₀W₀ is off by a mean of 0.25 eV (2.6%) and at most 0.7 eV, which passes the limit of 5% that was set beforehand. Their deeper levels aren't checked.", "On 16 measured polarisabilities (of hydrides, halides, three metallocenes and OsO4), ωB97M-V is off by a mean of 0.31 Å³ (3.6%), which passes the limit of 6% that was set beforehand, as do its trends. It had no case like this one, so this counts as unchecked."], "doubts": ["Some of these results are doubtful; see the notes after them."], "vertical_ionisation_energy_eV": {"ωB97M-V": 6.86, "PBE0-D3(BJ)": 6.95, "r²SCAN-D4": 7.27, "B2GP-PLYP-D3(BJ)": 7.96, "CCSD(T)": 7.38}, "Hartree–Fock_orbitals_[binding_eV,kinetic_eV,electrons]": [[8.7, 43.1, 2], [10.7, 176.1, 2, "moved to the ionisation energy"], [11.0, 162.7, 2], [11.6, 185.2, 2], [12.0, 51.2, 2], [12.6, 163.9, 2], [14.2, 33.7, 2], [14.4, 41.5, 2], [15.9, 35.0, 2], [16.8, 57.4, 2], [17.5, 42.7, 2], [17.5, 54.3, 6], [18.1, 47.6, 2], [18.7, 53.5, 2], [20.7, 34.7, 2], [22.2, 68.5, 4], [24.7, 38.0, 2], [29.5, 39.9, 2], [41.2, 77.6, 4], [79.0, 114.3, 6], [122.1, 60.4, 2], [307.1, 436.0, 10], [562.3, 794.4, 4]], "BEB_cross_section_Å²": {"8 eV": 0.0913, "10 eV": 0.457, "12 eV": 0.954, "15 eV": 2.02, "20 eV": 4.48, "30 eV": 9.16, "50 eV": 13.7, "70 eV": 15.3, "100 eV": 15.6, "200 eV": 13.4, "500 eV": 8.56, "1000 eV": 5.39}, "its_peak": {"eV": 92, "Å²": 15.6}, "BEB_rate_coefficient_for_Maxwellian_electrons_m³_per_s": {"kT = 2 eV": {"value": 5.7e-16, "with_the_methods'_highest_and_lowest_ionisation_energies": [4.3e-16, 5.7e-16]}, "kT = 3 eV": {"value": 3.4e-15, "with_the_methods'_highest_and_lowest_ionisation_energies": [2.9e-15, 3.4e-15]}, "kT = 5 eV": {"value": 1.9e-14, "with_the_methods'_highest_and_lowest_ionisation_energies": [1.7e-14, 1.9e-14]}, "kT = 10 eV": {"value": 9.5e-14, "with_the_methods'_highest_and_lowest_ionisation_energies": [9.1e-14, 9.5e-14]}}, "on_G₀W₀'s_levels": {"G₀W₀_levels_[binding_eV,kinetic_eV,electrons,make-up]": [[7.1, 182.3, 2, "86% Co 3d"], [7.7, 176.4, 4, "84% Co 3d"], [8.8, 159.4, 2, "73% Co 3d"], [9.3, 65.8, 2, "68% C 2p, 23% Co 3d"], [11.6, 36.6, 2, "79% C 2p"], [13.6, 35.5, 4, "60% C 2p, 31% H 1s"], [14.6, 59.8, 2, "36% C 2p, 20% C 2s"], [15.0, 46.8, 2, "50% C 2p, 22% O 2p"], [15.6, 54.0, 8, "60% O 2p, 32% C 2p"], [15.8, 53.9, 2, "34% O 2p, 31% C 2p"], [16.7, 32.7, 2, "61% C 2p, 25% H 1s"], [18.6, 72.5, 2, "54% O 2p, 20% O 2s"], [18.9, 49.0, 4, "26% C 2s, 24% C 2p"], [22.0, 39.7, 2, "49% C 2s, 24% C 2p"], [25.7, 40.7, 2, "66% C 2s"], [34.5, 78.6, 4, "57% O 2s"], [66.8, 114.2, 2, "100% Co 3p", "DFT's"], [68.2, 114.1, 4, "99% Co 3p", "DFT's"], [105.8, 60.1, 2, "96% Co 3s", "DFT's"], [281.2, 435.4, 10, "99% C 1s", "DFT's"], [525.0, 793.7, 4, "100% O 1s", "DFT's"]], "BEB_cross_section_Å²": {"8 eV": 0.102, "10 eV": 0.641, "12 eV": 1.37, "15 eV": 2.7, "20 eV": 6.08, "30 eV": 11.6, "50 eV": 16.6, "70 eV": 18.2, "100 eV": 18.4, "200 eV": 15.8, "500 eV": 10.0, "1000 eV": 6.29}, "its_peak": {"eV": 88, "Å²": 18.5}, "BEB_rate_coefficient_for_Maxwellian_electrons_m³_per_s": {"kT = 2 eV": 7.8e-16, "kT = 3 eV": 4.6e-15, "kT = 5 eV": 2.5e-14, "kT = 10 eV": 1.2e-13}, "agreement": "Its first level, at 7.07 eV, is 3% above ωB97M-V's vertical ionisation energy. Its peak is 19% above that on Hartree–Fock's levels, and its rate at kT = 3 eV is 36% above theirs."}, "in_ωB97M-V": {"dipole_moment_D": 1.92, "mean_polarisability_Å³": 14.1}, "atoms_in_ωB97X-D3(BJ)_Å": "Co 0.000 0.000 0.000; C -1.260 1.534 -0.436; C -1.321 0.545 -1.436; C -0.131 0.079 -2.027; H -0.504 2.328 -0.504; H -2.156 1.785 0.137; H -2.224 -0.073 -1.513; H -0.154 -0.795 -2.683; H 0.699 0.777 -2.199; C -0.100 0.276 1.734; O -0.186 0.470 2.858; C 1.144 -1.336 -0.022; O 1.881 -2.210 -0.058", "notes_on_the_results": {"doubts": ["ωB97M-V is 0.52 eV from CCSD(T) for the vertical ionisation energy, so the main value is unsure.", "CCSD(T) is unsure, since its triples move it by 0.66 eV for the vertical ionisation energy.", "The double hybrid lies 0.69 eV outside the other functionals' range for the vertical ionisation energy. Either side may be wrong, as where one determinant describes a species badly.", "In the reference determinant of B2GP-PLYP-D3(BJ), Co(allyl)(CO)2⁺ at the neutral's structure is a mixture of spins (⟨S²⟩ is 0.96, against 0.75 for a pure doublet), which makes B2GP-PLYP-D3(BJ) less sure."]}, "run_times": ["ωB97X-D3(BJ) relaxations of a neutral species, with its vibrations, and its single points in four functionals and with spin–orbit coupling, and its ions at that structure, its Hartree–Fock orbitals and its dipole in small fields, in PySCF (13 atoms): 738 s on 8 vCPUs (AMD EPYC).", "ωB97X-D3(BJ) single points of a neutral and its cation, with the neutral's Hartree–Fock orbitals and G0W0 levels, in PySCF (13 atoms): 149 s on 8 vCPUs (AMD EPYC)."]}